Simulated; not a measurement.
{"formula": "Cs2CuAmBr6", "space_group": "Fm-3m", "property": "optical response and colour of a metal", "method": {"name": "r²SCAN+rVV10", "program": "dft", "known_error": "In our tests on 21 metals, its reflectance near 633 nm missed the measured one by 4 percentage points in the median, but by 19 to 28 in copper, TiN and AuAl₂, and in an earlier test by 38 in VN."}, "notes": ["The spectrum is that of independent particles, without local fields or spin–orbit coupling. The free electrons' damping isn't calculated, but taken as 0.1 eV. The transitions between bands are smeared by 0.1 eV, and their lifetimes, which would smooth peaks and dips, are left out.", "A reflectance is a flat surface's at normal incidence, and the colour is that of its mirror reflection in daylight. They and ε are means over polarisations. The film is free-standing and has that mean ε, and the sunlight is AM1.5G. The sphere is far smaller than the wavelength, and a value for a range is a mean over photon energy.", "These are the figures of the magnetic order that is given, and can change much with that order. The plasma energy and colour can be far off if the moments are false. Correlation, which makes the electrons of a narrow f band heavier, is left out, so the real plasma energies are probably lower. r²SCAN+rVV10 misplaces the f levels of Am, so the transitions from or to them are unreliable.", "The lowest plasmon is taken as the first energy at which ε₁ rises through zero with an ε₂ under 2, or under 5 if that zero is sharp. The strongest peak of energy loss can lie far higher.", "The remaining notes are on the crystal's structure and ground state.", "Nearly all the compounds of Am from which the hull is built are copies of like elements' compounds, so a missing competing phase is likelier than usual.", "r²SCAN binds monovalent Cu in halides too weakly against divalent Cu and the metal, by 0.3 to 0.5 eV for each Cu atom in our tests against measurement. So it makes the real CuCl, CuBr and CuI unstable, and halides with less Cu too stable.", "A partly filled 5f shell has several states in r²SCAN, and a calculation can end in one that is up to 0.1 eV per atom above the lowest, with another gap and another ranking of the magnetic orders. In our tests against measurement, r²SCAN bound trivalent americium too weakly, by about 0.8 eV for each Am atom, and tetravalent by 0.4. So it can make americium divalent where it really isn't.", "The ground state's moments on americium are the spins alone, without the orbital moments that spin–orbit coupling brings. In trivalent americium, the usual kind, the orbital moment cancels the spin, so americium may really have no moment.", "r²SCAN puts the filled 5f levels of americium too high and the empty ones too low, which can close a gap, and then makes its magnetic order unreliable.", "Without a U, r²SCAN+rVV10 can turn an insulating oxide or halide with moments into a metal.", "r²SCAN+rVV10 can give a metal moments that are too large, or that the real one lacks, and can choose the wrong order."], "caution": "The crystal's structure or ground state is in some doubt; see the notes after the results.", "structure": {"cell": {"a": 10.976}, "sites": [["Cs", "8c", 0.25, 0.25, 0.25], ["Cu", "4a", 0, 0, 0], ["Am", "4b", 0.5, 0.5, 0.5], ["Br", "24e", 0.2392, 0, 0]], "relaxed_in": "r²SCAN+rVV10", "starting_structure": "a guess, made by putting other elements into another crystal's structure, with its cell estimated from like compounds, by learned potentials and a fit to DFT's volumes"}, "values": {"unscreened_plasma_energy_of_free_electrons_eV": 1.07, "lowest_plasmon_eV": 0.93, "interband_onset_eV": null, "width_of_clear_window_above_plasmon_eV": 2.53, "reflectance_percent": {"450 nm": 11, "550 nm": 10, "633 nm": 9, "650 nm": 9}, "permittivity_at_633_nm": {"ε1": 3.5, "ε2": 0.09}, "interband_ε2": {"0.5 eV": 5.0, "0.75 eV": 3.5, "1 eV": 0.32, "1.25 eV": 0.13, "1.5 eV": 0.12, "2 eV": 0.08, "3 eV": 0.2, "5 eV": 0.7}, "colour_CIELAB": {"L*": 38, "a*": -2, "b*": -3, "C*": 4}, "sunlight_absorbed_by_an_opaque_piece_percent": 89, "daylight_through_a_10_nm_film_percent": 96, "width_of_hyperbolic_range_eV": null, "absorption_of_a_small_sphere_in_water_um2_per_um3": {"400 to 700 nm": 0.78, "700 to 1350 nm": 1.1}, "mean_interband_ε2_from_800_to_2500_nm": 1.6}, "ground_state": {"method": "r²SCAN+rVV10", "program": "dft", "energy_above_hull_meV_per_atom": 16, "magnetic_order": "ferromagnetic"}, "notes_on_the_results": {"notes": ["With the transitions between bands, the lowest plasmon lies at 0.93 eV, where the mean ε₁ rises through zero and ε₂, with the free electrons' part, is 0.79.", "Up to 8 eV, the mean ε₂ of the transitions between bands has local peaks of 1.6 at 4.2 eV and 4.9 at 7.2 eV. It is already over 1 at 0.3 eV, the lowest energy that is looked at, so no onset is given. But it falls under 1 higher up. Counting only energies below 5 eV, it stays there longest from 0.90 eV, and that stretch ends at 3.47 eV. It stays under 1 from the plasmon up to 3.47 eV, which is a clear window of 2.53 eV.", "Between 0.5 and 5 eV, a small sphere of it in water absorbs with its most prominent peak at 0.80 eV, where its cross-section for each volume is 20 μm² per μm³ and ε is −1.8 + 3.0i for the polarisation that absorbs most. The sphere's plasmon needs ε₁ near −3.5 and a small ε₂.", "The order of its spins splits polarisations that the structure makes alike, so its contrast between polarisations and any hyperbolic range may owe something to that order, and aren't given as values.", "The remaining notes are on the crystal's structure and ground state.", "A distortion to a lower symmetry strains the crystal by up to 0.7% and shifts atoms by up to 0.02 Å, which is averaged out in the structure that is given."]}, "run_times": {"this_property": ["r²SCAN+rVV10 single point with independent-particle optics (10 atoms, 7×7×7 k-mesh, 101 empty bands, k·p interpolation between the k-points, spin-polarised): 8.4 min on 16 vCPUs (AMD EPYC)."]}}